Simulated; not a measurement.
{"formula": "Nd3OsO7", "space_group": "Cmcm", "property": "band gap", "method": {"name": "HSE06, without phonons or spin–orbit coupling", "program": "our DFT code", "known_error": "In our one test on a magnet of a 4d or 5d metal HSE06's gap was about 2 eV wider than the measured one, and in 44 magnetic insulators of 3d metals it missed by 0.7 eV on average."}, "notes": ["Whether the gap is direct is judged in the zone of the magnetic cell, which is twice as large as the crystal's primitive cell and folds its bands.", "Real 4f levels can lie within the gap, and absorb light below it.", "Spin–orbit coupling, which is left out, may change this gap.", "The remaining notes are on the crystal's structure and ground state.", "Nd is calculated as trivalent, with its 4f electrons held in the core, so their moment and levels are left out. Its PAW file is pslibrary's, regenerated with an added f projector that was set by agreement with VASP.", "The ground state's values with spin–orbit coupling are our DFT code's without it, plus the changes that VASP finds in r²SCAN, since our DFT code can't add it with our PAW files that hold 4f electrons in the core.", "The magnetic orders were compared without spin–orbit coupling, which is strong on Os, and can change which is lowest.", "r²SCAN can choose the wrong magnetic order, or give one to a crystal that really has none."], "caution": "The crystal's structure or ground state is in some doubt; see the notes after the results.", "structure": {"cell": {"a": 10.956, "b": 7.461, "c": 7.547}, "sites": [["Nd", "4a", 0, 0, 0], ["Nd", "8g", 0.2238, 0.3049, 0.25], ["Os", "4b", 0, 0.5, 0], ["O", "4c", 0, 0.426, 0.25], ["O", "8g", 0.1315, 0.0271, 0.25], ["O", "16h", 0.1248, 0.314, 0.5376]], "relaxed_in": "r²SCAN", "starting_structure": "a calculated one from the Materials Project"}, "values": {"band_gap_eV": 2.47, "gap_type": "indirect, but nearly direct", "least_direct_gap_eV": 2.5, "band_gap_with_spin_orbit_eV": null}, "ground_state": {"method": "r²SCAN", "program": "our DFT code", "energy_above_hull_meV_per_atom": 0, "band_gap_eV": 1.25, "band_gap_with_spin_orbit_eV": 0.92, "magnetic_order_without_4f_moments": "antiferromagnetic"}, "notes_on_the_results": {"notes": ["HSE06 with spin–orbit coupling isn't set up here for magnets. The change that the coupling makes in VASP's r²SCAN would leave a gap of 2.13 eV, but what it does to this partly filled shell there needn't hold in HSE06.", "The remaining notes are on the crystal's structure and ground state.", "The ground state's band edges weren't searched for again with spin–orbit coupling, so its gap with that may be too wide."]}, "run_times": {"this_property": ["Our DFT code, HSE06 single point with band energies (44 atoms, 18 k-points, bands at 9 k-points, spin-polarised): 32 min on 32 vCPUs (AMD EPYC)."]}}